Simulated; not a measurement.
{"formula": "Sn3AsTeSe", "space_group": "P2_1/m", "property": "electric field gradients and quadrupole couplings", "method": {"name": "r²SCAN+rVV10", "program": "dft", "known_error": "In our tests on 74 crystals, 83 quadrupole couplings of various elements lay typically 10% from the measured ones, and within 25% four times in five, though small ones can be far off."}, "notes": ["The gradients are for atoms at rest. Vzz is the tensor's principal value of largest size. A coupling is the size of eQVzz/h, for the isotope's tabulated quadrupole moment Q (Stone, IAEA, INDC(NDS)-0833, 2021). A site's number counts its element's sites in the structure's order.", "Spin–orbit coupling is left out, which can move the gradients at and beside Sn and Te. In our tests it moved some heavy elements' by next to nothing, and Bi's in Bi₂Se₃ by over half."], "caution": "Some of these results are doubtful; see the notes after them.", "structure": {"cell": {"a": 7.269, "b": 4.118, "c": 11.346, "beta": 101.87}, "sites": [["Sn", "2e", 0.0364, 0.25, 0.1427], ["Sn", "2e", 0.2546, 0.25, 0.5059], ["Sn", "2e", 0.5447, 0.25, 0.1501], ["As", "2e", 0.2314, 0.25, 0.9468], ["Te", "2e", 0.6533, 0.25, 0.7108], ["Se", "2e", 0.8735, 0.25, 0.3645]], "relaxed_in": "r²SCAN+rVV10", "starting_structure": "a calculated one from the Alexandria database"}, "values": {"sites": {"Sn1": {"Vzz_1e21_V_per_m2": 2.48, "asymmetry": 0.25}, "Sn2": {"Vzz_1e21_V_per_m2": -4.25, "asymmetry": 0.77}, "Sn3": {"Vzz_1e21_V_per_m2": 1.92, "asymmetry": 0.44}, "As": {"Vzz_1e21_V_per_m2": -2.44, "asymmetry": 0.74, "Vzz_axis": "along b", "isotope": "75As", "quadrupole_coupling_size_MHz": 18.4, "highest_NQR_line_MHz": 9.99}, "Te": {"Vzz_1e21_V_per_m2": 1.88, "asymmetry": 0.12}, "Se": {"Vzz_1e21_V_per_m2": 5.7, "asymmetry": 0.52}}}, "ground_state": {"method": "r²SCAN+rVV10", "program": "dft", "energy_above_hull_meV_per_atom": 77, "magnetic_order": "none"}, "notes_on_the_results": {"notes": ["At As, a coarser mesh of k-points changes the gradient by 19%.", "By Löwdin's projections, As's p orbital along the axis of Vzz holds 1.23 electrons, and the two across it 1.19 each on average. These counts move charge from anions to cations, so they compare only between sites with like neighbours, and to about 0.03 electron. In our tests an imbalance of under 0.2 electron followed the gradient poorly.", "At Sn1, Sn2, Sn3, Te and Se, a coarser mesh of k-points may change the gradient by up to a quarter, or by 0.04 × 10²¹ V/m² where it is small."]}, "run_times": {"this_property": ["r²SCAN+rVV10 single point with electric field gradients, 2 runs (12 atoms): 16 s (294 k-points) and 41 s (594 k-points) on 16 vCPUs.", "r²SCAN+rVV10 single point (12 atoms, 294 k-points): 17 s on 16 vCPUs (AMD EPYC).", "Together these used 20 vCPU-minutes."]}}